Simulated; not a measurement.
{"formula": "CeRhAl4Si2", "space_group": "P4/mmm", "property": "relaxed structure and formation energy", "method": {"name": "r²SCAN", "program": "dft", "known_error": "On alloys and other crystals with few anions or none in our tests, it missed measured formation enthalpies by 0.05 eV per atom and volumes by 1.5% on average."}, "notes": ["A learned potential took the relaxation's first steps, and DFT finished it. No distortion of lower symmetry was looked for, except any that an order of spins or orbitals brings, so the crystal may be unstable against one.", "The hull is built from a list of measured and predicted phases of these elements, in the same method. Most of those were relaxed by a learned potential and then loosely by DFT, which in a few left the potential's cell as it was.", "In our tests the cohesive energies of 22 transition metals missed by 0.4 eV per atom on average, and a compound carries its elements' errors in proportion.", "The states at the Fermi level are averaged over about 0.1 eV.", "The formation energy is relative to fcc Ce, fcc Rh, fcc Al and diamond Si.", "Our list of phases has no other structure of this formula, so none was compared.", "r²SCAN leaves the 4f electron of trivalent Ce at the Fermi level, which can make an insulator a metal. A partly filled 4f shell has several states in r²SCAN, and a calculation can end in one that is up to 0.1 eV per atom above the lowest.", "r²SCAN can give a metal moments that are too large, or that the real one lacks, and can choose the wrong order.", "The moment on Ce is the spin alone, without the orbital moment, which opposes the spin and is usually larger."], "caution": "Some of these results are doubtful; see the notes after them.", "structure": {"cell": {"a": 4.223, "c": 7.99}, "sites": [["Ce", "1a", 0, 0, 0], ["Rh", "1b", 0, 0, 0.5], ["Al", "4i", 0, 0.5, 0.332], ["Si", "2h", 0.5, 0.5, 0.1431]], "relaxed_in": "r²SCAN", "before_relaxation": {"source": "a calculated one from the Materials Project", "space_group": "P4/mmm", "cell": {"a": 4.245, "c": 7.907}, "sites": [["Ce", "1a", 0, 0, 0], ["Rh", "1b", 0, 0, 0.5], ["Al", "4i", 0, 0.5, 0.3293], ["Si", "2h", 0.5, 0.5, 0.1441]]}}, "values": {"formation_energy_eV_per_atom": -0.668, "energy_above_hull_meV_per_atom": 0, "cohesive_energy_eV_per_atom": 4.81, "band_gap_eV": 0.0, "states_at_fermi_level_per_eV_per_atom": 0.36, "unenhanced_sommerfeld_coefficient_mJ_per_K2_per_mol_of_atoms": 0.85, "density_g_per_cm3": 4.74, "volume_Å3_per_atom": 17.81, "magnetic_order": "antiferromagnetic", "kind_of_order_is_decided_in_this_method": false, "net_moment_μB_per_formula_unit": 0.0, "dimensions_of_bonding": 3, "is_polar": false, "nearest_neighbours_Å": {"Si–Si": 2.29, "Rh–Al": 2.5, "Ce–Si": 3.2}, "neighbours": {"Ce": "8 Si at 3.20 Å and 8 Al at 3.39 Å", "Rh": "8 Al at 2.50 Å [cube]", "Al": "2 Rh at 2.50 Å, 2 Si at 2.60 Å, 5 Al (1 at 2.69 and 4 at 2.99 Å) and 2 Ce at 3.39 Å", "Si": "1 Si at 2.29 Å, 4 Al at 2.60 Å and 4 Ce at 3.20 Å"}, "shortest_distances_of_other_pairs_Å": {"Ce–Rh": 4.0}, "lowest_mixture_of_other_formulas": [{"formula": "CeAlSi2", "space_group": "P-3m1", "share_of_atoms": 0.438, "formation_energy_eV_per_atom": -0.529, "structure_is_from": "the Materials Project"}, {"formula": "Rh2Al5", "space_group": "P6_3/mmc", "share_of_atoms": 0.328, "formation_energy_eV_per_atom": -0.797, "structure_is_from": "the Materials Project"}, {"formula": "CeRh2Al10", "space_group": "Cmcm", "share_of_atoms": 0.203, "formation_energy_eV_per_atom": -0.606, "structure_is_from": "Alexandria"}, {"formula": "Si", "share_of_atoms": 0.031}], "energy_above_that_mixture_meV_per_atom": -52}, "measured": ["The measured magnetic order is antiferromagnetic, with k = (0, 0, 1/2), at 3.2 K, by neutron diffraction, on a powder (Ghimire et al., arXiv:1503.06860, 2015).", "The measured ordered moment of its Ce atoms is 1.14 μB, at 3.2 K, by neutron diffraction, on a powder (Ghimire et al., arXiv:1503.06860, 2015). In Ce the orbital moment opposes the spin and is often the larger, so the measured moment can't be compared with a calculated spin, and any nearness of the two is chance.", "The measured Néel temperature of its Ce atoms is 12.6 K, by heat capacity, on a single crystal (Maurya et al., arXiv:1501.00250, 2015).", "The measured direction of the moments is along c, at 3.2 K, by neutron diffraction, on a powder (Ghimire et al., arXiv:1503.06860, 2015).", "The measured effective moment of the f ion is 2.65 μB, along a, with the field along a, from the magnetic susceptibility, on a single crystal (Maurya et al., arXiv:1501.00250, 2015).", "The measured effective moment of the f ion is 2.35 μB, along c, from the magnetic susceptibility, on a single crystal (Maurya et al., arXiv:1501.00250, 2015).", "The measured Sommerfeld coefficient is 200 mJ/K² per mole of formula units, down to 0.1 K, from the heat capacity (quoted by Ghimire et al., arXiv:1503.06860, 2015).", "A real order can be non-collinear, or repeat over a longer distance than any of the few arrangements that are calculated.", "An ordered moment that is measured by neutrons includes the orbital part, and in an antiferromagnet is lowered by zero-point fluctuations of the spins, while a calculated one is the spin within a sphere."], "notes_on_the_results": {"notes": ["The relaxed crystal is itself among the listed phases, one from the Materials Project, and the Materials Project or the COD lists a sample in its space group.", "The magnetic order is undecided, since the lowest states are too close to rank with confidence.", "In its magnetic order, a distortion strains the crystal by up to 0.5%, which is averaged out in the structure that is given."]}, "run_times": {"relaxation_and_ground_state": ["r²SCAN single point, 9 runs: from 12 s (8 atoms, 294 k-points, light settings) to 1.8 min (8 atoms, 648 k-points, spin-polarised) on 4 vCPUs (AMD EPYC), summing to 5.3 min.", "r²SCAN single point, 6 runs (16 atoms, spin-polarised): from 17 s (196 k-points, light settings) to 97 s (192 k-points, light settings) on 16 vCPUs (AMD EPYC), summing to 5.1 min.", "r²SCAN relaxation, 3 runs (spin-polarised): from 34 s (8 atoms, 294 k-points, 5 steps) to 78 s (16 atoms, 288 k-points, 4 steps) on 16 vCPUs (AMD EPYC), summing to 2.5 min.", "r²SCAN single point with band energies (16 atoms, 288 k-points, bands at 158 k-points, spin-polarised): 69 s on 16 vCPUs (AMD EPYC).", "Together these used 2.7 vCPU-hours."]}}